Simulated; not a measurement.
{"step": "Sc(MeCp)3* → Sc(cyclo[C(CH2)CHCHCHCH])(MeCp)2* + H*", "covered_by": "CH3CH(CH2)CH3*, 5 in the cell, or 2.5 a nm²", "abbreviations": {"CH3CH(CH2)CH3": "isobutyl, C4H9", "MeCp": "methylcyclopentadienyl, C6H7"}, "face": "Al₃Sc(111)", "about": "Part of a network of reactions for the thermal atomic layer deposition of Al3Sc on itself. The slab was cut from the crystal at rev-vdW-DF2's lattice (a = 4.094 Å), and is 7.3 Å thick, with its lowest 50% of atoms held and Al and Sc outermost. In rev-vdW-DF2 it had the lowest surface energy of 9 endings of 5 low-index faces that aren't polar, each in its smallest cell, at chemical potentials midway between those of the film's equilibria with its two neighbouring solids. In rev-vdW-DF2's tests of this slab with Cl, CO and an adatom, a finer k-mesh than the energies' moved an energy of adsorption by up to 0.03 eV (2.3%), a wider cell (where the site was the same) by 0.04 eV (2.8%), and more held layers by 0.11 eV (7.6%), where the percentages are of those energies' mean size.", "method": "Plane-wave PAW DFT in our DFT code. rev-vdW-DF2 made the structures and vibrations, from starts that learned potentials proposed, and r²SCAN+rVV10, optB88-vdW and RPBE are single points on those structures. optB88-vdW is close kin to rev-vdW-DF2, so their agreement shows little. RPBE has no dispersion, so it binds large fragments too weakly, to the slab and to each other. A star marks what is adsorbed. Energies are electronic, with no zero-point energy unless they say so. PET-MAD ran with D3 dispersion. The slab is Al84Sc28, with its lowest 56 atoms held, in a cell of 2.03 nm² by 30 Å, with a dipole correction. Its k-mesh is 2×2 shifted for structures and 2×2 shifted for energies, which are extrapolated from a Gaussian smearing of 0.2 eV. Each energy had a search for lower electronic states. rev-vdW-DF2's also tested for a magnet, and the other methods have spin only where it found one. In a bond or a structure the slab's atoms are marked (s) and the layer's (l), and z is from the slab's highest atom under the layer alone. Atoms count as bonded within 1.22 times the sum of their covalent radii plus 0.1 Å, and hollows of different stacking aren't told apart. Wavenumbers are with the slab held still, so by the reduced mass the stretch of a bond to one of its atoms is too low, by up to about half where that atom is much the lighter. The layer is held still too, so the stretch of a heavy atom's bond to one of its light atoms can be several times too low. The layer's copies are spectators, and whatever the equation names is added to them. Every structure has that same count, which stay whole on the slab but are arranged anew, and its energy is taken against the layer alone, as its own search arranged it, which needn't be the lowest way. What is added can squeeze the spectators into the rest of a small cell, which can cost more than on a wide face at this coverage. Only a metal atom that is added, bare or in a complex, may bond to spectators, and not if one of its ligands is their like. Any other bond to one counts as another species, and so as another step. Whether such a layer would form, or last at a process's temperature, isn't tested here. Each reactant and product is at its lowest found, in a cell of its own with the whole layer. But Sc(MeCp)3* was sought by landing the free molecule, so a lower form may lie behind a barrier. A path may pass through such a form, and the values still count from the given one.", "the_layer_alone_in_rev-vdW-DF2": {"copies_by_their_bonds": {"C to 1 Al and 1 Sc; H to 1 Sc": 5}}, "search": "The learned potential PET-MAD began 18 scans and 40 guesses with the bonds half made, tried tops in 64 further arrangements of the spectators, and refined the lowest. DFT tried 3 of its lowest paths, and a lower one may exist. Moves between sites, of the spectators too, are taken to be faster than the step.", "known_errors": ["Against 15 barriers of small molecules on Ru, Rh, Ir and NiAl, derived from measurements (three are those of functionals that match molecular beams, one of them RPBE), the mean absolute error was 0.41 eV (46% of the mean size) in rev-vdW-DF2, 0.50 (55%) in r²SCAN+rVV10, 0.35 (39%) in optB88-vdW and 0.16 (18%) in RPBE. On average rev-vdW-DF2 put the 7 from the gas 0.56 eV (77%) too low, the 5 splittings on the surface 0.29 eV (31%) too low and the 3 recombinations 0.28 eV (22%) too high. In rev-vdW-DF2, 29 differences between them of over 0.2 eV (0.87 on average) were 58% off, and 86% had the right sign. So rev-vdW-DF2 missed our pass mark (0.2 eV and 25%, with differences under 50% off and 85% right in sign). RPBE met it. Trends between faces are barely tested. No measured case had a halogen, a precursor or a large ligand, or was on Mo or a silicide.", "In all 26 whole reactions that were checked against tabulated enthalpies (of metal halides, carbonyls and RuO₄), all four methods put the way from the gaseous precursor to the film too far uphill, by a mean 1.6 to 1.9 eV a molecule (47% to 57% of the mean size). Their spread doesn't show this error, and how it's shared among the steps is unknown.", "That check is of clean faces. Among spectators only two values were checked, water's binding among O on Ru and CO's barrier to burning among O on Rh (with 0.44 of a layer, against the measured 0.5), and the mean absolute error was 0.18 eV (20% of the mean size) in rev-vdW-DF2, 0.33 (37%) in r²SCAN+rVV10, 0.18 (21%) in optB88-vdW and 0.27 (30%) in RPBE. These are too few for a pass.", "A lower arrangement may exist. A fragment that is no step's reactant has seldom had such a start.", "Of 161 random states and tops on covered faces, a search twice as long from another seed found one lower by over 0.1 eV for 29 (18%), by 1.12 eV at most, and only a higher one for 25. It found one for 1 of the 2 that had none.", "In 14 random cases with no spin in the narrower cells, VASP's r²SCAN+rVV10 gave the saddles' heights over their two ends within 0.008 eV of this program's on average (1.0% of their mean size), and 0.04 eV at worst."], "outcome": "The top is a saddle that was converged on DFT's forces, with a negative curvature along its mode. DFT relaxations from its two sides gave the structures before and after it. Those could stop at 0.05 eV/Å, so either may be a shelf and no true minimum.", "top_above_the_reactants_eV": {"covered": {"rev-vdW-DF2": 1.32, "r²SCAN+rVV10": 1.44, "optB88-vdW": 1.32, "RPBE": 1.9, "range": "0.58 eV, 39% of their mean size (0.12 eV without RPBE)"}, "clean": {"rev-vdW-DF2": 1.21, "r²SCAN+rVV10": 1.26, "optB88-vdW": 1.23, "RPBE": 1.27}}, "top_above_the_free_molecule_eV": {"covered": {"rev-vdW-DF2": -0.3, "r²SCAN+rVV10": -0.16, "optB88-vdW": -0.59, "RPBE": 2.51, "range": "3.10 eV, 348% of their mean size (0.43 eV without RPBE)", "signs": "differ, but only by RPBE's"}, "clean": {"rev-vdW-DF2": -0.42, "r²SCAN+rVV10": -0.38, "optB88-vdW": -0.48, "RPBE": 1.13}}, "rise_of_the_top_from_the_clean_face_eV": {"rev-vdW-DF2": 0.13, "r²SCAN+rVV10": 0.22, "optB88-vdW": -0.11, "RPBE": 1.38, "range": "1.49 eV, 324% of their mean size (0.33 eV without RPBE)", "signs": "differ"}, "rates": {"about": "By transition-state theory, at kT/h over the highest in free energy of the top and the two sides, with no tunnelling, diffusion or count of equivalent paths. Where two fragments meet, a constant is per site, and is to be multiplied by both coverages. The adsorbate's atoms vibrate harmonically on a rigid slab, with imaginary modes and those under 50 cm⁻¹ raised to that, which understates the entropy of what is loosely bound. They leave out the layer's own vibrations and the entropy of its arrangements. The products apart have no energy here, so no rise to them is counted.", "°C": [200, 300, 400], "forward": {"rev-vdW-DF2_zero_point_change_to_the_top_eV": -0.22, "rev-vdW-DF2_prefactor_over_the_top_at_300_°C_per_s": "2.6e+12", "log10_rate_constant_per_s": {"rev-vdW-DF2": [0.7, 2.8, 4.3], "r²SCAN+rVV10": [-0.7, 1.7, 3.3], "optB88-vdW": [0.6, 2.7, 4.2], "RPBE": [-5.6, -2.4, -0.1], "range": [6.3, 5.2, 4.4], "range_without_RPBE": [1.4, 1.1, 1.0]}}, "from_the_gas": {"about": "Of an ideal gas that is trapped at every collision, and then either leaves or takes this step, on 15 sites a nm². It assumes a free way to where the path begins, which may be a ready hole in the layer, so the real chance may be orders of magnitude lower.", "collisions_per_site_and_s_at_10_Pa": [4800.0, 4400.0, 4000.0], "log10_chance_per_collision_if_the_way_in_is_free": {"rev-vdW-DF2": [-2.3, -3.0, -3.5], "r²SCAN+rVV10": [-3.7, -4.2, -4.5], "optB88-vdW": [-0.1, -0.6, -1.3], "RPBE": [-32.1, -27.7, -24.5], "range": [32.0, 27.1, 23.2], "range_without_RPBE": [3.6, 3.6, 3.2]}}}, "in_rev-vdW-DF2": {"apart": {"Sc(MeCp)3*": "C to 1 Sc (×5)"}, "along_the_path": {"before": {"eV_against_the_top_on_the_structures_mesh": -1.1, "parting_C15–H17_Å": 1.11, "bonded": "C to 1 Sc (×5)"}, "top": {"eV_against_the_top_on_the_structures_mesh": 0.0, "parting_C15–H17_Å": 1.73, "bonded": "C to 1 Sc (×6); H to 1 Sc; H to 1 Al and 1 Sc"}, "after": {"eV_against_the_top_on_the_structures_mesh": -0.44, "parting_C15–H17_Å": 2.74, "bonded": "C to 1 Sc (×6); H to 1 Al and 1 Sc"}}, "at_the_top": {"bonds_to_the_slab_Å": {"C15–Sc(s)": [2.57], "H16–Sc(s)": [2.26], "H17–Sc(s)": [1.98], "H17–Al(s)": [2.0], "C32–Sc(s)": [2.63], "C33–Sc(s)": [2.57], "C35–Sc(s)": [2.52], "C37–Sc(s)": [2.53], "C39–Sc(s)": [2.57]}, "own_bonds_Å": {"Sc1–C6": 2.45, "C2–C6": 1.5, "Sc1–C7": 2.43, "C6–C7": 1.42, "Sc1–C9": 2.44, "C7–C9": 1.42, "Sc1–C11": 2.45, "C9–C11": 1.42, "Sc1–C13": 2.45, "C6–C13": 1.42, "C11–C13": 1.42, "Sc1–C19": 2.41, "C15–C19": 1.45, "Sc1–C20": 2.38, "C19–C20": 1.43, "Sc1–C22": 2.42, "C20–C22": 1.42, "Sc1–C24": 2.46, "C22–C24": 1.41, "Sc1–C26": 2.43, "C19–C26": 1.44, "C24–C26": 1.42, "C28–C32": 1.5, "C32–C33": 1.42, "C33–C35": 1.41, "Sc1–C37": 2.54, "C35–C37": 1.43, "C32–C39": 1.42, "C37–C39": 1.44}, "bader_charge_e": -1.02, "bader_charges_e": {"Sc1": 1.64, "C2": 0.04, "C6": -0.13, "C7": -0.16, "C9": -0.16, "C11": -0.16, "C13": -0.14, "C15": -0.22, "C19": -0.12, "C20": -0.2, "C22": -0.17, "C24": -0.13, "C26": -0.17, "C28": 0.03, "C32": -0.1, "C33": -0.15, "C35": -0.15, "C37": -0.31, "C39": -0.2}, "work_function_eV": {"the_layer_alone": 3.83, "with_it": 3.32}, "wavenumbers_cm-1": "1036i 29 42 49 56 62 70 77 89 100 114 125 133 142 155 157 185 226 237 251 265 266 311 324 328 338 357 359 384 441 508 589 592 601 605 613 618 621 624 669 706 721 740 750 765 767 774 777 799 827 834 835 835 842 859 867 903 916 923 924 957 964 997 1011 1015 1018 1026 1028 1030 1035 1041 1046 1056 1067 1203 1217 1218 1223 1232 1236 1308 1319 1324 1345 1346 1355 1362 1367 1378 1379 1393 1397 1400 1424 1433 1437 1452 1460 1471 1479 2756 2912 2934 2958 2970 2982 2999 3010 3033 3060 3108 3114 3117 3119 3126 3131 3138 3139 3140 3165", "to_the_nearest_spectators_Å": ["H36–H(l) 1.77", "H40–H(l) 2.04", "H17–H(l) 2.29"], "structure_Å": "Sc1 0.00 0.00 4.46; C2 0.60 -1.91 7.30; H3 0.88 -2.75 6.64; H4 0.20 -2.35 8.23; H5 1.51 -1.36 7.56; C6 -0.41 -1.01 6.65; C7 -1.46 -1.43 5.78; H8 -1.63 -2.44 5.42; C9 -2.23 -0.28 5.42; H10 -3.09 -0.27 4.76; C11 -1.66 0.84 6.06; H12 -2.00 1.87 5.99; C13 -0.54 0.39 6.82; H14 0.11 1.02 7.43; C15 0.34 2.48 2.33; H16 -0.43 1.87 1.79; H17 1.49 3.12 1.20; H18 -0.10 3.38 2.76; C19 1.18 1.71 3.23; C20 1.81 0.45 2.98; H21 1.84 -0.07 2.03; C22 2.41 -0.02 4.19; H23 2.98 -0.93 4.30; C24 2.16 0.94 5.20; H25 2.49 0.88 6.23; C26 1.39 1.99 4.63; H27 1.01 2.86 5.15; C28 0.45 -4.99 3.30; H29 0.53 -5.07 4.40; H30 1.46 -5.01 2.88; H31 -0.09 -5.88 2.93; C32 -0.28 -3.73 2.92; C33 -1.69 -3.57 2.85; H34 -2.42 -4.37 2.99; C35 -1.99 -2.21 2.62; H36 -2.98 -1.78 2.59; C37 -0.76 -1.50 2.55; H38 -0.66 -0.47 2.17; C39 0.30 -2.45 2.71; H40 1.37 -2.25 2.68; Sc(s) 0.19 2.66 -0.23; Al(s) 2.80 3.65 -0.21; Sc(s) -0.88 -2.96 0.48; H(l) -4.55 -1.12 2.09; H(l) 3.20 -3.03 2.24; H(l) 1.63 5.21 2.13"}}, "notes": ["In RPBE the reactant lies above the free molecule at this structure, so barriers and rates from that state mean little there."], "doubts": ["The barrier to getting through the layer from the gas has no estimate here, and may be what limits this step."], "notes_on_the_results": {"doubts": ["The top, with the layer, moves an atom of the slab by about 0.83 Å, so it doesn't simply lie on the face as that was cut."]}, "run_times": ["a search for a fragment's layers with the learned potential PET-MAD (268 atoms): 8,080 s on 16 vCPUs (Intel Xeon).", "anneals by molecular dynamics, and relaxations with a learned potential, and not DFT (177 atoms): 40 s on one shared H100.", "relaxations with a learned potential, and not DFT (177 atoms): 1 s on one shared H100.", "rev-vdW-DF2 relaxation of a slab in our DFT code, 5 runs (177 atoms): 186 to 690 s each on 16 vCPUs (AMD EPYC, Intel Xeon).", "rev-vdW-DF2 single point on a slab in our DFT code, with a search for lower electronic states, 4 runs (177 to 217 atoms): 55 to 343 s each on 16 vCPUs (AMD EPYC, Intel Xeon).", "a search for a fragment's poses with the learned potential PET-MAD (152 atoms): 3,182 s on 16 vCPUs (AMD EPYC).", "a search for a step's saddles with the learned potential PET-MAD, 2 runs (152 to 217 atoms): 1,801 to 2,176 s each on 16 vCPUs (AMD EPYC).", "a search for a fragment's poses among spectators with the learned potential PET-MAD (217 atoms): 1,281 s on 16 vCPUs (AMD EPYC).", "rev-vdW-DF2 search for a saddle and its ends in our DFT code, with the learned potential PET-MAD choosing the steps (217 atoms): 1,805 s on 16 vCPUs (AMD EPYC).", "r²SCAN+rVV10 single point on a slab in our DFT code, with a search for lower electronic states, 2 runs (177 to 217 atoms): 217 to 535 s each on 16 vCPUs (Intel Xeon).", "optB88-vdW single point on a slab in our DFT code, with a search for lower electronic states, 2 runs (177 to 217 atoms): 42 to 57 s each on 16 vCPUs (AMD EPYC).", "RPBE single point on a slab in our DFT code, with a search for lower electronic states, 2 runs (177 to 217 atoms): 44 to 153 s each on 16 vCPUs (Intel Xeon).", "rev-vdW-DF2 force constants of an adsorbate by finite differences in our DFT code, 7 runs (217 atoms): 895 to 3,176 s each on 16 vCPUs (AMD EPYC, Intel Xeon)."]}